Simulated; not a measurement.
{"step": "chd* → cyclo[CH2CHCHCHCHCH]* + H*", "abbreviations": {"chd": "1,3-cyclohexadiene, C6H8"}, "face": "Ir(111)", "about": "Part of a network of reactions for the thermal atomic layer deposition of Ir on itself. The slab was cut from the crystal at rev-vdW-DF2's lattice (a = 3.859 Å), and is 11.1 Å thick, with its lowest 67% of atoms held. In rev-vdW-DF2's tests of this slab with Cl, CO and an adatom, a finer k-mesh than the energies' moved an energy of adsorption by up to 0.02 eV (1.0%), a wider cell (where the site was the same) by 0.05 eV (2.3%), and more held layers by 0.06 eV (2.9%), where the percentages are of those energies' mean size.", "method": "Plane-wave PAW DFT in our DFT code. rev-vdW-DF2 made the structures and vibrations, from starts that learned potentials proposed, and r²SCAN+rVV10, optB88-vdW and RPBE are single points on those structures. optB88-vdW is close kin to rev-vdW-DF2, so their agreement shows little, and RPBE has no dispersion, so it binds large fragments too weakly. A star marks what is adsorbed. Each fragment is alone in its cell on a clean face, where a film that grows is crowded and rough. Energies are electronic, with no zero-point energy unless they say so. The slab is Ir96, with its lowest 64 atoms held, in a cell of 1.03 nm² by 27.5 Å, with a dipole correction. Its k-mesh is 2×2 shifted for structures and 3×3 shifted for energies, which are extrapolated from a Gaussian smearing of 0.2 eV. Each energy had a search for lower electronic states. rev-vdW-DF2's also tested for a magnet, and the other methods have spin only where it found one. Wavenumbers are with the slab held still, so by the reduced mass the stretch of a bond to one of its atoms is too low, by up to about half where that atom is much the lighter. Reactants and products are each at their lowest found, and apart, from runs that aren't among those timed here. Free molecules and solids were relaxed in rev-vdW-DF2 too, in cells and meshes of their own, and each method has one cutoff for them and the slab. Atoms count as bonded within 1.22 times the sum of their covalent radii plus 0.1 Å, and hollows of different stacking aren't told apart.", "search": "The learned potential PET-MAD began 18 scans and 40 guesses with the bonds half made, and refined the lowest, which it also tried at 24 other places. DFT tried 3 of the lowest paths, and a lower one may exist. Moves between sites and conformers are taken to be faster than the step. One calculator jumped between all these structures, which is the likely cause of any warning on its trajectory's energy.", "known_errors": ["Against 15 barriers of small molecules on Ru, Rh, Ir and NiAl, derived from measurements (three are those of functionals that match molecular beams, one of them RPBE), the mean absolute error was 0.41 eV (46% of the mean size) in rev-vdW-DF2, 0.50 (55%) in r²SCAN+rVV10, 0.35 (39%) in optB88-vdW and 0.16 (18%) in RPBE. On average rev-vdW-DF2 put the 7 from the gas 0.56 eV (77%) too low, the 5 splittings on the surface 0.29 eV (31%) too low and the 3 recombinations 0.28 eV (22%) too high. In rev-vdW-DF2, 29 differences between them of over 0.2 eV (0.87 on average) were 58% off, and 86% had the right sign. So rev-vdW-DF2 missed our pass mark (0.2 eV and 25%, with differences under 50% off and 85% right in sign). RPBE met it. Trends between faces are barely tested. No measured case had a halogen, a precursor or a large ligand, or was on Mo or a silicide.", "A random 162 steps were searched again on PET-MAD alone, about three times as hard and from another seed. In rev-vdW-DF2 its top was over 0.1 eV lower (about 14% of a typical barrier) in 24, and that much higher in 11. Only 10 of the lower ones were converged saddles that lead to the products, and those were at most 0.5 eV lower.", "As a test of the program alone, VASP made r²SCAN+rVV10 single points on the same structures for 1099 steps of smaller fragments without spin. Its barriers differed from our DFT code's by a mean 0.004 eV (0.6% of their mean size), and by at most 0.03."], "outcome": "The top is a saddle that was converged on DFT's forces, with a negative curvature along its mode. DFT relaxations from its two sides gave the structures before and after it. Those could stop at 0.05 eV/Å, so either may be a shelf and no true minimum.", "top_above_the_reactants_eV": {"rev-vdW-DF2": 0.44, "r²SCAN+rVV10": 0.4, "optB88-vdW": 0.53, "RPBE": 0.56, "range": "0.16 eV, 33% of their mean size (0.13 eV without RPBE)"}, "top_above_the_free_molecule_eV": {"rev-vdW-DF2": -2.09, "r²SCAN+rVV10": -2.56, "optB88-vdW": -1.85, "RPBE": -0.25, "range": "2.31 eV, 137% of their mean size (0.71 eV without RPBE)", "signs": "agree"}, "reaction_energy_eV": {"rev-vdW-DF2": -0.48, "r²SCAN+rVV10": -0.6, "optB88-vdW": -0.42, "RPBE": -0.35, "range": "0.25 eV, 54% of their mean size (0.18 eV without RPBE)", "signs": "agree"}, "rates": {"about": "By transition-state theory, at kT/h over the highest in free energy of the top and the two sides, with no tunnelling, diffusion or count of equivalent paths. Where two fragments meet, a constant is per site, and is to be multiplied by both coverages. The adsorbate's atoms vibrate harmonically on a rigid slab, with imaginary modes and those under 50 cm⁻¹ raised to that, which understates the entropy of what is loosely bound.", "°C": [200, 300, 400], "forward": {"rev-vdW-DF2_zero_point_change_to_the_top_eV": -0.11, "rev-vdW-DF2_prefactor_over_the_top_at_300_°C_per_s": "5.4e+12", "log10_rate_constant_per_s": {"rev-vdW-DF2": [9.2, 9.8, 10.3], "r²SCAN+rVV10": [9.6, 10.2, 10.6], "optB88-vdW": [8.2, 9.0, 9.6], "RPBE": [7.9, 8.8, 9.4], "range": [1.7, 1.4, 1.2], "range_without_RPBE": [1.4, 1.2, 1.0]}}, "backward": {"rev-vdW-DF2_zero_point_change_to_the_top_eV": -0.01, "rev-vdW-DF2_prefactor_over_the_top_at_300_°C_per_s": "3.3e+12", "log10_rate_constant_per_s": {"rev-vdW-DF2": [2.8, 4.5, 5.7], "r²SCAN+rVV10": [1.9, 3.8, 5.1], "optB88-vdW": [2.5, 4.3, 5.5], "RPBE": [2.9, 4.6, 5.8], "range": [1.0, 0.8, 0.7], "range_without_RPBE": [0.9, 0.7, 0.6]}}, "from_the_gas": {"about": "Of an ideal gas that is trapped at every collision, and then either leaves or takes this step, on 15 sites a nm².", "collisions_per_site_and_s_at_10_Pa": [9000.0, 8200.0, 7600.0], "log10_chance_per_collision": {"rev-vdW-DF2": [0.0, 0.0, 0.0], "r²SCAN+rVV10": [0.0, 0.0, 0.0], "optB88-vdW": [0.0, 0.0, 0.0], "RPBE": [-2.6, -3.1, -3.5], "range": [2.6, 3.1, 3.5], "range_without_RPBE": [0.0, 0.0, 0.0]}}}, "in_rev-vdW-DF2": {"apart": {"chd*": "C to 1 Ir (×4)", "cyclo[CH2CHCHCHCHCH]*": "C to 1 Ir (×5)", "H*": "H to 1 Ir"}, "along_the_path": {"before": {"eV_against_the_top_on_the_structures_mesh": -0.42, "parting_C10–H11_Å": 1.13, "bonded": "C to 1 Ir (×4)"}, "top": {"eV_against_the_top_on_the_structures_mesh": 0.0, "parting_C10–H11_Å": 1.48, "bonded": "C to 1 Ir (×5); H to 1 Ir"}, "after": {"eV_against_the_top_on_the_structures_mesh": -0.66, "parting_C10–H11_Å": 2.47, "bonded": "C to 1 Ir (×5); H to 2 Ir"}}, "at_the_top": {"bonds_to_the_slab_Å": {"C1–Ir(s)": [2.2], "C3–Ir(s)": [2.2], "C5–Ir(s)": [2.12], "C10–Ir(s)": [2.38], "H11–Ir(s)": [1.64], "C13–Ir(s)": [2.17]}, "own_bonds_Å": {"C1–C3": 1.47, "C3–C5": 1.5, "C5–C7": 1.53, "C7–C10": 1.52, "C1–C13": 1.44, "C10–C13": 1.5}, "bader_charge_e": -0.06, "bader_charges_e": {"C1": -0.08, "C3": -0.08, "C5": -0.09, "C7": 0.06, "C10": -0.06, "C13": -0.07}, "work_function_eV": {"clean": 5.75, "with_it": 4.49}, "d_band_centre_of_the_bonded_atoms_when_clean_eV": -2.13, "largest_move_of_a_slab_atom_Å": 0.16, "wavenumbers_cm-1": "749i 141 145 170 265 353 400 422 448 518 547 560 602 795 802 837 860 887 906 930 979 1019 1052 1062 1128 1154 1171 1217 1278 1300 1315 1348 1372 1404 2059 2844 2923 2958 2963 2972 3029 3038", "structure_Å": "C1 0.00 0.00 2.18; H2 0.10 -1.04 2.51; C3 1.23 0.80 2.12; H4 2.04 0.45 2.78; C5 0.97 2.29 2.10; H6 1.85 2.85 2.44; C7 -0.27 2.74 2.87; H8 -0.38 3.84 2.79; H9 -0.14 2.51 3.94; C10 -1.54 2.04 2.41; H11 -2.42 2.99 1.70; H12 -2.35 2.16 3.15; C13 -1.32 0.58 2.18; H14 -2.14 -0.08 2.49; Ir(s) -0.77 0.14 0.13; Ir(s) 2.00 0.24 0.14; Ir(s) 0.69 2.62 0.03; Ir(s) -2.07 2.58 0.16"}}, "notes": ["No barrier was sought between the gas and its adsorbed state."], "run_times": ["a search for a fragment's poses with the learned potential PET-MAD (110 atoms): 284 s on 16 vCPUs (AMD EPYC).", "a search for a step's saddles with the learned potential PET-MAD (110 atoms): 850 s on 16 vCPUs (AMD EPYC).", "rev-vdW-DF2 search for a saddle and its ends in our DFT code, with the learned potential PET-MAD choosing the steps (110 atoms): 989 s on 16 vCPUs (AMD EPYC).", "rev-vdW-DF2 relaxation of a slab in our DFT code (96 atoms): 58 s on 16 vCPUs (AMD EPYC).", "rev-vdW-DF2 single point on a slab in our DFT code, with a search for lower electronic states, 3 runs (96 to 110 atoms): 30 to 457 s each on 16 vCPUs (AMD EPYC).", "r²SCAN+rVV10 single point on a slab in our DFT code, with a search for lower electronic states, 2 runs (96 to 110 atoms): 206 to 222 s each on 16 vCPUs (AMD EPYC).", "optB88-vdW single point on a slab in our DFT code, with a search for lower electronic states, 2 runs (96 to 110 atoms): 52 to 75 s each on 16 vCPUs (AMD EPYC).", "RPBE single point on a slab in our DFT code, with a search for lower electronic states, 2 runs (96 to 110 atoms): 39 to 61 s each on 16 vCPUs (AMD EPYC).", "rev-vdW-DF2 force constants of an adsorbate by finite differences in our DFT code, 3 runs (110 atoms): 552 to 828 s each on 16 vCPUs (AMD EPYC)."]}